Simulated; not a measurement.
{"formula": "Cu6SnWS8", "space_group": "F-43m", "property": "elastic stiffness", "method": {"name": "r²SCAN, from the stresses under strains of about 1% with the atoms relaxed, at 0 K", "program": "dft", "known_error": "In our tests of r²SCAN on semiconductors and insulators without moments, the bulk modulus was typically 6% from the measured one (167 crystals), and the shear modulus 4%, mostly too high (57)."}, "notes": ["The constants are the independent ones, in Voigt's notation.", "The first three moduli are a polycrystal's, as Hill's means of Reuss's and Voigt's bounds, and they give the sound speeds and the Debye temperature. The hydrostatic bulk modulus is a single crystal's, in the limit of zero pressure. The minimum conductivity is Cahill's estimate of what vibrations alone would carry in the same solid fully disordered, at high temperature, and isn't the crystal's.", "An elastically stable crystal can still have unstable vibrations.", "The values leave out spin–orbit coupling.", "The remaining notes are on the crystal's structure and ground state.", "r²SCAN puts Cu's and Ag's filled d levels too high, so such a compound's gap is typically 0.6 to 1.1 eV too narrow, and can close."], "caution": "The crystal's structure or ground state is in some doubt; see the notes after the results.", "values": {"bulk_modulus_GPa": 63.5, "shear_modulus_GPa": 25.3, "young_modulus_GPa": 66.9, "poisson_ratio": 0.32, "elastically_stable": true, "elastic_constants_GPa": {"C11": 86.4, "C12": 52.1, "C44": 32.7}, "density_g_per_cm3": 4.95, "hydrostatic_bulk_modulus_GPa": 63.5, "bulk_modulus_bounds_GPa": [63.5, 63.5], "shear_modulus_bounds_GPa": [24.0, 26.5], "universal_anisotropy_index": 0.51, "bulk_over_shear_modulus": 2.52, "young_moduli_along_x_y_z_GPa": [47.2, 47.2, 47.2], "linear_compressibilities_along_x_y_z_per_TPa": [5.25, 5.25, 5.25], "longitudinal_sound_speed_km_per_s": 4.43, "transverse_sound_speed_km_per_s": 2.26, "mean_sound_speed_km_per_s": 2.53, "debye_temperature_K": 279, "minimum_lattice_thermal_conductivity_W_per_m_K": 0.68}, "measured": ["Measured: density 4.88 g/cm³ (kiddcreekite)."], "structure": {"cell": {"a": 10.806}, "sites": [["Cu", "24f", 0.2515, 0, 0], ["Sn", "4c", 0.25, 0.25, 0.25], ["W", "4a", 0, 0, 0], ["S", "16e", 0.3803, 0.3803, 0.3803], ["S", "16e", 0.8795, 0.8795, 0.8795]], "relaxed_in": "r²SCAN", "starting_structure": "a calculated one from the Materials Cloud three-dimensional crystals database, as copied in the data set Massive Atomic Diversity"}, "ground_state": {"method": "r²SCAN", "program": "dft", "energy_above_hull_meV_per_atom": 0, "magnetic_order": "none"}, "notes_on_the_results": {"notes": ["The remaining notes are on the crystal's structure and ground state.", "Learned potentials relaxed some other structures of this formula and put them higher, and DFT didn't calculate them, so one may still be lower."]}, "run_times": {"this_property": ["r²SCAN relaxation in a fixed cell for the elastic constants, 3 runs (16 atoms, 6×6×6 k-mesh): from 27 s (2 steps) to 3.0 min (7 steps) on 16 vCPUs, summing to 5.3 min."]}}